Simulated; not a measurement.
{"formula": "V6Mn5Ni", "space_group": "Immm", "property": "electric field gradients and quadrupole couplings", "method": {"name": "r²SCAN", "program": "our DFT code", "known_error": "In our tests on 74 crystals, none a known magnet or with a U, 83 quadrupole couplings lay typically 10% from the measured ones, but small ones can be far off, and in four salts with nearly degenerate d orbitals Fe's Mössbauer splittings were mostly 1.6 to 3 times too large."}, "notes": ["The gradients are for atoms at rest. Vzz is the tensor's principal value of largest size. A coupling is the size of eQVzz/h, for the isotope's tabulated quadrupole moment Q (Stone, IAEA, INDC(NDS)-0833, 2021). A site's number counts its element's sites in the structure's order.", "The gradient at Ni is less sure than the known error says. In our repeats of gradients over 0.3 × 10²¹ V/m² that passed our other checks, our DFT code's and VASP's sizes differed by over a quarter at 17 of 48 sites of Ni and 12 of 44 of Ir, against 4% of all others.", "The gradients are those of the magnetic state, whose order, uneven filling of the orbitals or slight distortion can give a site a gradient or an asymmetry that the structure's symmetry forbids. Where it makes a site's atoms differ, the largest is given. An NQR line leaves out the hyperfine field of that order, which would split it.", "The remaining notes are on the crystal's structure and ground state.", "r²SCAN can give a metal moments that are too large, or that the real one lacks, and can choose the wrong order.", "r²SCAN's large moments on V made several metals' volumes over 5% too large in our tests."], "caution": "Some of these results are doubtful; see the notes after them.", "values": {"sites": {"V1": {"Vzz_1e21_V_per_m2": -0.64, "asymmetry": 0.77, "Vzz_axis": "along c", "isotope": "51V", "quadrupole_coupling_size_MHz": 0.802, "highest_NQR_line_MHz": 0.161}, "V2": {"Vzz_1e21_V_per_m2": 0.76, "asymmetry": 0.02, "Vzz_axis": "along its bonds to Mn and Ni", "isotope": "51V", "quadrupole_coupling_size_MHz": 0.955, "highest_NQR_line_MHz": 0.205}, "Mn1": {"Vzz_1e21_V_per_m2": 0.81, "asymmetry": 0.66, "isotope": "55Mn", "quadrupole_coupling_size_MHz": 6.45, "highest_NQR_line_MHz": 1.8}, "Mn2": {"Vzz_1e21_V_per_m2": -0.17, "asymmetry": 0.55, "isotope": "55Mn", "quadrupole_coupling_size_MHz": 1.39, "highest_NQR_line_MHz": 0.396}, "Mn3": {"Vzz_1e21_V_per_m2": 0.29, "asymmetry": 0.99, "isotope": "55Mn", "quadrupole_coupling_size_MHz": 2.34, "highest_NQR_line_MHz": 0.621}, "Ni": {"Vzz_1e21_V_per_m2": 0.23, "asymmetry": 0.48, "isotope": "61Ni", "quadrupole_coupling_size_MHz": 0.905, "highest_NQR_line_MHz": 0.47}}}, "structure": {"cell": {"a": 4.185, "b": 5.935, "c": 12.575}, "sites": [["V", "4g", 0, 0.2498, 0], ["V", "8l", 0, 0.2493, 0.334], ["Mn", "2b", 0, 0.5, 0.5], ["Mn", "4i", 0, 0, 0.1673], ["Mn", "4j", 0.5, 0, 0.3359], ["Ni", "2c", 0.5, 0.5, 0]], "relaxed_in": "r²SCAN", "starting_structure": "a calculated one from the Alexandria database"}, "ground_state": {"method": "r²SCAN", "program": "our DFT code", "energy_above_hull_meV_per_atom": 46, "magnetic_order": "ferrimagnetic"}, "notes_on_the_results": {"notes": ["By Löwdin's projections, V1's d orbitals hold 3.94 electrons, and dxy + dx²−y² − (dxz + dyz)/2 − dz² is −0.05, with z along the axis of Vzz; V2's d orbitals hold 3.94 electrons, and dxy + dx²−y² − (dxz + dyz)/2 − dz² is +0.06, with z along the axis of Vzz. These counts move charge from anions to cations, so they compare only between sites with like neighbours, and to about 0.03 electron. A positive imbalance makes Vzz more positive, but uneven p orbitals, which aren't counted, often outweigh it.", "At Mn1, Mn2, Mn3 and Ni, a coarser mesh of k-points may change the gradient by up to a quarter, or by 0.04 × 10²¹ V/m² where it is small.", "Where the asymmetry is near 1, Vzz's sign and axis say little."]}, "run_times": {"this_property": ["Our DFT code, r²SCAN single point with electric field gradients, 2 runs (12 atoms, spin-polarised): 51 s (560 k-points) and 95 s (1,125 k-points) on 16 vCPUs (AMD EPYC).", "Our DFT code, r²SCAN single point (12 atoms, 560 k-points, spin-polarised): 46 s on 16 vCPUs (AMD EPYC).", "Together these used 51 vCPU-minutes."]}}